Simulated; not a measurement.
{"formula": "HfNbTe4", "space_group": "C2/m", "property": "one free layer's structure and bands, and the energy to peel it off the crystal", "method": {"name": "r²SCAN+rVV10", "program": "dft", "known_error": "Layers with moments or a Hubbard U are all but untested against measurement, and in our tests of r²SCAN+rVV10 on others its exfoliation energies lay within the wide scatter of measurements for three crystals and 35% under the one measurement for a fourth, and of gapless layers only graphene has been compared, whose work function it put 0.3 eV too low."}, "notes": ["The layer's values leave out spin–orbit coupling.", "The free layer keeps the order of spins that it has within the crystal, and no other was tried.", "r²SCAN can give a metal moments that the real one lacks, so the layer's may be false, and so may the bands that it has with them.", "The shortest contact between the crystal's layers is Te–Te.", "The layer was relaxed with about 14 Å of vacuum between its images, keeping its symmetry, and wasn't tested for distortions or unstable vibrations. Its cell is converged to about 0.3% by its stress, with any steps made between relaxations in fixed cells.", "The space group and the ground state are the bulk crystal's, as are the sizes of the errors in the later notes, though their warnings about the method hold for the layer too."], "caution": "Some of these results are doubtful; see the notes after them.", "values": {"exfoliation_energy_meV_per_Å2": 22.8, "exfoliation_energy_meV_per_atom": 96, "exfoliation_energy_from_a_better_stacking_meV_per_Å2": 23.0, "layer_band_gap_eV": 0.0, "layer_states_at_fermi_level_per_eV_per_atom": 0.46, "layer_work_function_eV": 4.83, "layer_magnetic_order": "ferromagnetic", "layer_net_moment_μB_per_formula_unit": 0.89, "layer_thickness_between_outermost_nuclei_Å": 3.59, "layer_strain_when_freed_percent": {"least": 0.2, "greatest": 0.3}, "layer_spacing_in_the_crystal_Å": 6.81, "shortest_contact_between_layers_Å": 3.89}, "structure": {"free_layer": {"layer_group_in_its_standard_setting": "p2/m11", "cell": {"a": 3.829, "b": 6.652, "gamma": 90.0}, "columns": ["element", "x", "y", "height_Å", "moment_within_its_sphere_μB"], "atoms": [["Hf", 0.0, 0.0, 0.0, 0.07], ["Nb", 0.5, 0.5, 0.0, 0.64], ["Te", 0.5, 0.8299, -1.797, -0.02], ["Te", 0.0, 0.337, -1.775, -0.03], ["Te", 0.0, 0.663, 1.775, -0.03], ["Te", 0.5, 0.1701, 1.797, -0.02]], "relaxed_in": "r²SCAN+rVV10"}, "bulk_crystal": {"cell": {"a": 15.139, "b": 3.817, "c": 6.637, "beta": 115.93}, "sites": [["Hf", "2a", 0, 0, 0], ["Nb", "2d", 0, 0.5, 0.5], ["Te", "4i", 0.1306, 0, 0.7934], ["Te", "4i", 0.3681, 0, 0.6977]], "relaxed_in": "r²SCAN+rVV10", "starting_structure": "a guess, made by putting other elements into a structure that a learned potential had relaxed, and scaling its cell"}}, "ground_state": {"method": "r²SCAN+rVV10", "program": "dft", "energy_above_hull_meV_per_atom": 50, "magnetic_order": "ferromagnetic", "kind_of_order_is_decided_in_this_method": false}, "notes_on_the_results": {"notes": ["By an estimate from runs of rigid layers, the crystal would gain 0.2 meV/Å² by sliding its layers to another stacking.", "The remaining notes are on the crystal's structure and ground state.", "The magnetic order is undecided, since the lowest states are too close to rank with confidence. DFT often gives a metal weak moments that the real one lacks, so this one's may not be real."]}, "run_times": {"this_property": ["r²SCAN+rVV10 single point, 12 runs (6 atoms, spin-polarised): from 25 s (135 k-points, cell with vacuum) to 2.3 min (1,350 k-points) on 16 vCPUs, summing to 17 min.", "r²SCAN+rVV10 relaxation in a fixed cell, 4 runs (6 atoms, 135 k-points, spin-polarised, cell with vacuum, 4 steps): 20 to 44 s each on 16 vCPUs, summing to 1.9 min.", "r²SCAN+rVV10 single point with band energies (6 atoms, 135 k-points, bands at 150 k-points, spin-polarised, cell with vacuum): 29 s on 16 vCPUs (Intel Xeon).", "Together these used 5.3 vCPU-hours."]}}